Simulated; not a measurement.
{"formula": "UTcC2", "space_group": "Pnma", "property": "relaxed structure and formation energy", "method": {"name": "r²SCAN", "program": "dft", "known_error": "On compounds of Pa to Cm in our tests, with or without rVV10, it missed over 50 measured formation enthalpies by 0.07 to 0.08 eV per atom and 147 volumes by 2.2% on average."}, "notes": ["A learned potential took the relaxation's first steps, and DFT finished it. No distortion of lower symmetry was looked for, except any that an order of spins or orbitals brings, so the crystal may be unstable against one.", "The values with spin–orbit coupling rest on a further run, with no atom moved and the spins started along c. All the others leave it out. With Pa to Cm we haven't tested the coupling's effect on the formation energy against measurement, and it can differ much between functionals and between programs.", "The hull is built from a list of measured and predicted phases of these elements, in the same method. Most of those were relaxed by a learned potential and then loosely by DFT, which in a few left the potential's cell as it was.", "In our tests the cohesive energies of 22 transition metals missed by 0.4 eV per atom on average, and a compound carries its elements' errors in proportion.", "In our tests the cohesive energies of Th to Cm missed by up to 1 eV per atom.", "The density takes Tc's mass number as 98.", "The states at the Fermi level are averaged over about 0.1 eV.", "A label such as C1 counts that element's sites, in the structure's order.", "Our list of phases has no other structure of this formula, so none was compared.", "A partly filled 5f shell has several states in r²SCAN, and a calculation can end in one that is up to 0.1 eV per atom above the lowest, with another gap and another ranking of the magnetic orders. In our tests, r²SCAN's volumes for metals with moments on uranium ran from 4% too small to 7% too large. In our tests against measurement, r²SCAN bound uranium's carbides too weakly, by 0.05 to 0.3 eV per atom, and most where they have least carbon.", "The moments on uranium are the spins alone, without the orbital moment, which opposes the spin and is usually as large or larger. The real moments on uranium, and their order, may be quite different, and in many such metals they vanish.", "DFT can miss strong correlation in the 5f bands of uranium, so the real states at the Fermi level may be quite different.", "r²SCAN can give a metal moments that are too large, or that the real one lacks, and can choose the wrong order."], "structure": {"cell": {"a": 5.631, "b": 3.192, "c": 10.964}, "sites": [["U", "4c", 0.081, 0.25, 0.1421], ["Tc", "4c", 0.4227, 0.25, 0.8981], ["C", "4c", 0.1624, 0.25, 0.7572], ["C", "4c", 0.2405, 0.25, 0.4926]], "relaxed_in": "r²SCAN", "before_relaxation": {"source": "a calculated one from the Materials Project", "space_group": "Pnma", "cell": {"a": 5.628, "b": 3.191, "c": 10.956}, "sites": [["U", "4c", 0.0815, 0.25, 0.1421], ["Tc", "4c", 0.4223, 0.25, 0.8981], ["C", "4c", 0.1616, 0.25, 0.7575], ["C", "4c", 0.2409, 0.25, 0.4928]]}}, "values": {"formation_energy_eV_per_atom": -0.271, "energy_above_hull_meV_per_atom": 0, "cohesive_energy_eV_per_atom": 7.01, "band_gap_eV": 0.0, "states_at_fermi_level_per_eV_per_atom": 0.5, "unenhanced_sommerfeld_coefficient_mJ_per_K2_per_mol_of_atoms": 1.17, "density_g_per_cm3": 12.13, "volume_Å3_per_atom": 12.32, "magnetic_order": "ferromagnetic", "kind_of_order_is_decided_in_this_method": true, "net_moment_μB_per_formula_unit": 1.09, "formation_energy_with_spin_orbit_eV_per_atom": -0.313, "band_gap_with_spin_orbit_eV": 0.0, "states_at_fermi_level_with_spin_orbit_per_eV_per_atom": 0.55, "dimensions_of_bonding": 3, "is_polar": false, "nearest_neighbours_Å": {"Tc–C": 2.11, "U–C": 2.38}, "neighbours": {"U": "7 C (2 at 2.38, 1 at 2.42 and 4 at 2.50 Å), 6 U (2 at 3.19, 2 at 3.62 and 2 at 3.68 Å) and 7 Tc at 3.23 to 3.30 Å", "Tc": "5 C at 2.11 to 2.17 Å, 4 Tc (2 at 2.88 and 2 at 3.19 Å) and 7 U at 3.23 to 3.30 Å", "C1": "2 Tc at 2.13 and 2.17 Å and 4 U (2 at 2.38 and 2 at 2.50 Å)", "C2": "3 Tc (2 at 2.11 and 1 at 2.15 Å) and 3 U (1 at 2.42 and 2 at 2.50 Å)"}, "lowest_mixture_of_other_formulas": [{"formula": "U2Tc2C3", "space_group": "C2/m", "share_of_atoms": 0.875, "formation_energy_eV_per_atom": -0.303, "structure_is_by_analogy": true}, {"formula": "C", "share_of_atoms": 0.125}], "energy_above_that_mixture_meV_per_atom": -6}, "notes_on_the_results": {"notes": ["Through its 7 C, U shares faces with 2 U, edges with 4 U and 7 Tc, and corners with 4 U and 3 Tc. Through its 5 C, Tc shares edges with 7 U and 2 Tc, and corners with 3 U and 4 Tc (Tc–C–Tc 98 to 175°).", "The formation energy is relative to α-U, hcp Tc and graphite.", "The relaxed crystal is itself among the listed phases, one from the Materials Project, and the Materials Project or the COD lists a sample in its space group.", "Technetium and uranium have no stable isotopes, so this crystal is radioactive."]}, "run_times": {"relaxation_and_ground_state": ["r²SCAN single point, 2 runs (16 atoms): 34 s (216 k-points, light settings) and 52 s (60 k-points, spin-polarised) on 4 vCPUs (AMD EPYC).", "r²SCAN single point, 12 runs (spin-polarised): from 28 s (16 atoms, 216 k-points, light settings) to 3.2 min (32 atoms, 108 k-points, light settings) on 16 vCPUs (AMD EPYC), summing to 17 min.", "r²SCAN relaxation, 2 runs (16 atoms, 216 k-points, spin-polarised): 2.5 min (7 steps) and 3.3 min (8 steps) on 16 vCPUs (AMD EPYC).", "r²SCAN single point with band energies (16 atoms, 462 k-points, bands at 228 k-points, spin-polarised): 1.7 min on 16 vCPUs (AMD EPYC).", "r²SCAN single point with density of states (16 atoms, 135 k-points, 1,080-point k-mesh for the density of states, spin-polarised): 48 s on 16 vCPUs (AMD EPYC).", "r²SCAN+SOC single point with density of states (16 atoms, 135 k-points, 1,080-point k-mesh for the density of states): 5.9 min on 16 vCPUs (AMD EPYC).", "Together these used 8.3 vCPU-hours."]}}